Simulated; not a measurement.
{"formula": "Ca3Zn2", "space_group": "P4_2/mnm", "property": "electric field gradients and quadrupole couplings", "method": {"name": "r²SCAN", "program": "dft", "known_error": "In our tests on 74 crystals, 83 quadrupole couplings of various elements lay typically 10% from the measured ones, and within 25% four times in five, though small ones can be far off."}, "notes": ["The gradients are for atoms at rest. Vzz is the tensor's principal value of largest size. A coupling is the size of eQVzz/h, for the isotope's tabulated quadrupole moment Q (Stone, IAEA, INDC(NDS)-0833, 2021). A site's number counts its element's sites in the structure's order."], "caution": "Some of these results are doubtful; see the notes after them.", "structure": {"cell": {"a": 8.527, "c": 7.63}, "sites": [["Ca", "4d", 0, 0.5, 0.25], ["Ca", "4f", 0.1473, 0.1473, 0], ["Ca", "4g", 0.2958, 0.7042, 0], ["Zn", "8j", 0.3863, 0.3863, 0.1792]], "relaxed_in": "r²SCAN", "starting_structure": "a guess, made by putting other elements into another crystal's structure, and relaxing or resizing it with learned potentials"}, "values": {"sites": {"Ca1": {"Vzz_1e21_V_per_m2": 1.47, "asymmetry": 0.0, "isotope": "43Ca", "quadrupole_coupling_size_MHz": 1.45, "highest_NQR_line_MHz": 0.311}, "Ca2": {"Vzz_1e21_V_per_m2": -0.79, "asymmetry": 0.54, "isotope": "43Ca", "quadrupole_coupling_size_MHz": 0.78, "highest_NQR_line_MHz": 0.162}, "Ca3": {"Vzz_1e21_V_per_m2": -1.97, "asymmetry": 0.91, "isotope": "43Ca", "quadrupole_coupling_size_MHz": 1.94, "highest_NQR_line_MHz": 0.379}, "Zn": {"Vzz_1e21_V_per_m2": 0.9, "asymmetry": 0.62, "Vzz_axis": "at right angles to c", "isotope": "67Zn", "quadrupole_coupling_size_MHz": 2.64, "highest_NQR_line_MHz": 0.744}}}, "ground_state": {"method": "r²SCAN", "program": "dft", "energy_above_hull_meV_per_atom": 8, "magnetic_order": "none"}, "notes_on_the_results": {"notes": ["At Ca1, Ca2 and Ca3, a coarser mesh of k-points may change the gradient by up to a quarter, or by 0.04 × 10²¹ V/m² where it is small.", "Where the asymmetry is near 1, Vzz's sign and axis say little."]}, "run_times": {"this_property": ["r²SCAN single point with electric field gradients, 2 runs (20 atoms): 15 s (160 k-points) and 44 s (360 k-points) on 16 vCPUs (Intel Xeon)."]}}